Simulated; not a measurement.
{"material": "amorphous SiO₂/largely crystalline HfO₂ with an oxide layer of 50% Ce and 50% Sn", "family": "dipole layers between amorphous silica and largely crystalline hafnia", "design": {"dopant": "Sn", "codopant": "Ce", "share": 50}, "added_cations_1e14_per_cm2": {"Ce": 3.63, "Sn": 3.63}, "method": "Learned potentials made this structure. NEP89 quenched the two films, and PET-MAD relaxed them, and then, with every mass set to 25 u, melted the middle of the stack at 5000 K, held it at 3200 K for 4.5 ps, cooled it to 1400 K in 9 ps and then to 100 K, and relaxed it. r²SCAN at 500 eV (PAW, Γ point, dipole correction) then relaxed it for up to 12 steps, towards 0.12 eV/Å. Atoms tagged 0 stayed where the potentials put them, and those tagged 2 moved as one body. The undoped stacks' and crystalline oxides' values were calculated beforehand in the DFT code, with the same PAW files. A threshold shift is the vacuum step of a blank, which is the same stack with a layer of HfO₂, less this stack's.", "check_against_measurements": "This method missed its check: for six elements, differences between mean shifts were 0.32 V off, where 0.25 was allowed and predicting no change gives 0.44. That supports a large change's direction, and not its size. The other quantities are unchecked. No measured shift was compared for Ce. No measured shift was compared for Sn.", "limits": "There is no silicon channel, gate metal or fixed charge, and the layer was put at the interface by hand. The potentials have no explicit long-range electrostatics. PET-MAD's energies favour large dipoles more than r²SCAN's do, so it probably exaggerates differences between layers. The slab's free faces can set its gap. The melt's height is fixed by an assumed volume for each oxide, which the added thickness mostly repeats.", "note": "This is one small glass. Its step scatters from glass to glass by 0.6 to 1.2 V, depending on the layer, so only the mean of many is a prediction. A state's shares are as the DFT code divides it among the atoms, and another division would give other shares.", "zero_of_the_shifts": "The blank only adds HfO₂ to HfO₂, which should shift nothing, yet its vacuum step lies 0.26 ± 0.05 V from that of the stack with no layer, for an unknown cause. So the zero of these shifts is unsure by about that much, and those from the blank were mostly more negative than the measured ones.", "threshold_shift_of_all_cells_V": {"mean": -0.331, "standard_error": 0.055, "cells": 119, "mean_from_the_stack_with_no_layer": -0.073}, "r2SCAN": {"vacuum_step_hafnia_less_silica_eV": -0.652, "slab_gap_eV": 0.814, "highest_filled_state_shares": {"O": 0.96, "Si": 0.0, "Hf": 0.04, "Ce": 0.0, "Sn": 0.0}, "lowest_empty_state_shares": {"O": 0.03, "Si": 0.0, "Hf": 0.0, "Ce": 0.97, "Sn": 0.0}, "threshold_shift_V": -0.347, "largest_force_left_eV_per_angstrom": 0.12, "dopants": {"Ce": {"effective_coordination_number": 4.64, "oxygen_bond_angstrom": 2.212, "share_of_its_oxygens_on_Si": 0.11, "share_of_its_oxygens_on_Hf": 0.83}, "Sn": {"effective_coordination_number": 5.08, "oxygen_bond_angstrom": 2.033, "share_of_its_oxygens_on_Si": 0.11, "share_of_its_oxygens_on_Hf": 0.78}}, "Si_O_Si_bridges": 45, "oxygens_on_one_Si": 6, "O_O_bonds": 0}, "structure_from_the_learned_potentials": {"cell_angstrom": [10.5, 10.5, 30.0], "elements": "O O Si Si Si Si O Si O O O Si O O O O O O O O Si Si Si Si O O O O O O O Si O O O O O O Si O Si O O O Si Si Si Si O O Si Si Si O O O Si O O O O O O Si Si Si O O O O O O Hf O O O Hf O Hf O O Hf Hf O Hf O O O O Hf O Hf Hf O O O O O O O O O O O O O O O O Hf O O Hf Hf O Hf O O O O Hf Hf Hf O Hf Hf Hf Hf O O O O O O Hf O O O O Hf Hf O O Hf Ce Ce Sn O O O Sn O Sn O O O O Ce O O O O Ce Sn O O O O", "tags": "010000111110011101010010010000100010011011011011111011111011000100110000112111222221222122211122112221212111111212222112121212211211222112112121111111111111111111111111", "positions_angstrom": [[1.488, 1.186, 7.235], [3.539, 1.508, 9.953], [5.208, 3.607, 6.579], [2.001, 6.512, 8.8], [0.108, 1.765, 7.93], [2.524, 10.424, 7.009], [10.288, 3.449, 11.597], [6.611, 2.513, 11.08], [8.963, 6.372, 18.775], [3.688, 0.964, 12.603], [6.768, 3.724, 10.02], [10.142, 4.735, 8.23], [2.964, 9.984, 8.528], [9.209, 10.441, 10.81], [4.362, 9.696, 10.711], [5.507, 9.622, 13.063], [0.076, 7.246, 5.436], [5.324, 7.32, 12.007], [6.92, 10.474, 6.448], [7.542, 7.824, 13.464], [5.449, 0.636, 6.782], [6.545, 5.991, 6.721], [4.83, 5.784, 11.937], [3.738, 6.014, 6.444], [5.057, 3.62, 8.196], [8.428, 5.235, 12.105], [7.717, 6.801, 5.965], [5.443, 2.107, 6.102], [2.614, 6.814, 5.612], [1.752, 9.341, 6.078], [2.261, 7.022, 10.317], [5.653, 4.68, 9.259], [9.348, 0.839, 7.42], [1.266, 7.563, 7.804], [7.106, 8.935, 11.062], [9.539, 5.99, 7.409], [3.376, 6.123, 8.029], [2.915, 9.167, 13.14], [9.616, 4.829, 11.075], [9.103, 8.836, 6.55], [4.068, 9.886, 12.31], [0.424, 1.936, 9.512], [10.342, 3.314, 7.449], [6.959, 1.037, 10.457], [7.383, 4.37, 13.041], [9.23, 7.217, 6.365], [3.615, 2.12, 11.437], [6.45, 8.395, 12.441], [4.724, 5.335, 10.375], [9.199, 4.562, 9.537], [0.819, 2.336, 11.044], [4.172, 0.146, 9.407], [1.121, 7.282, 11.478], [1.243, 7.214, 13.132], [0.014, 6.154, 11.166], [0.645, 8.777, 11.078], [10.442, 10.063, 11.769], [7.96, 9.428, 8.645], [2.269, 2.999, 11.454], [5.073, 2.734, 11.57], [6.523, 4.466, 6.153], [3.907, 4.44, 6.016], [3.986, 0.092, 6.262], [7.772, 10.1, 10.183], [1.427, 7.761, 6.187], [8.323, 10.082, 7.218], [7.852, 4.76, 14.534], [3.361, 5.605, 12.54], [5.176, 6.732, 6.254], [1.083, 5.178, 8.84], [6.45, 5.825, 8.372], [5.37, 0.556, 8.401], [7.41, 2.723, 20.692], [2.305, 0.07, 20.893], [7.515, 4.166, 22.742], [4.098, 2.707, 15.33], [7.505, 9.873, 19.798], [9.338, 5.649, 21.047], [7.516, 7.947, 24.121], [0.52, 6.701, 22.54], [4.015, 4.172, 22.752], [5.766, 5.283, 23.025], [4.013, 7.95, 24.127], [5.747, 2.881, 17.56], [5.766, 0.039, 23.034], [0.515, 4.171, 22.751], [9.265, 1.402, 24.514], [7.945, 7.463, 16.374], [2.264, 1.406, 24.521], [4.015, 2.702, 24.145], [5.765, 1.404, 24.511], [0.521, 6.2, 20.115], [7.538, 6.224, 20.377], [5.309, 2.777, 20.45], [2.265, 9.099, 24.558], [2.265, 3.851, 24.564], [5.757, 5.444, 20.926], [4.402, 5.849, 15.324], [9.262, 3.847, 24.563], [0.518, 9.425, 22.741], [4.008, 1.453, 22.558], [5.763, 0.057, 20.806], [2.264, 6.656, 24.505], [2.026, 0.134, 15.642], [7.514, 1.449, 22.556], [6.241, 5.49, 17.253], [3.561, 1.066, 18.339], [2.703, 2.784, 20.457], [9.305, 2.93, 21.103], [7.09, 1.538, 17.291], [6.885, 7.937, 19.628], [4.003, 6.701, 22.541], [0.486, 9.878, 20.039], [0.517, 7.949, 24.126], [5.767, 9.094, 24.553], [2.265, 0.044, 23.039], [7.515, 9.421, 22.735], [4.15, 7.267, 18.393], [7.588, 4.334, 19.448], [4.013, 9.426, 22.741], [8.077, 4.729, 17.498], [0.515, 2.702, 24.146], [3.986, 1.129, 20.319], [9.266, 6.652, 24.493], [0.624, 2.86, 20.459], [9.265, 5.282, 23.025], [2.265, 5.289, 23.03], [2.73, 8.186, 17.425], [4.362, 9.169, 16.562], [5.768, 3.848, 24.564], [9.207, 10.295, 20.947], [1.528, 9.656, 18.128], [5.763, 6.654, 24.492], [0.517, 1.454, 22.559], [7.515, 2.7, 24.142], [2.159, 5.334, 20.886], [1.016, 8.038, 20.22], [9.264, 9.092, 24.551], [2.365, 7.738, 15.507], [4.655, 4.261, 16.504], [9.267, 0.038, 23.034], [1.082, 2.694, 16.658], [7.513, 6.695, 22.538], [1.302, 9.164, 14.45], [4.001, 4.502, 20.003], [9.009, 6.679, 14.519], [1.738, 1.1, 17.508], [1.112, 6.74, 17.93], [6.353, 0.863, 15.537], [0.849, 0.913, 11.807], [1.104, 4.636, 17.061], [10.226, 9.688, 13.313], [9.723, 7.697, 17.453], [7.688, 1.405, 19.295], [0.472, 4.307, 19.038], [9.4, 9.236, 18.682], [5.905, 4.934, 12.782], [4.387, 0.685, 15.252], [8.463, 2.894, 16.964], [3.133, 4.522, 17.76], [0.533, 1.355, 19.192], [7.464, 2.842, 12.441], [5.963, 7.89, 17.351], [2.73, 6.145, 14.31], [6.787, 9.981, 17.914], [9.713, 5.516, 16.495], [1.398, 5.015, 15.126], [10.315, 8.275, 15.608]]}, "structure_after_r2SCAN": {"cell_angstrom": [10.5, 10.5, 30.0], "elements": "O O Si Si Si Si O Si O O O Si O O O O O O O O Si Si Si Si O O O O O O O Si O O O O O O Si O Si O O O Si Si Si Si O O Si Si Si O O O Si O O O O O O Si Si Si O O O O O O Hf O O O Hf O Hf O O Hf Hf O Hf O O O O Hf O Hf Hf O O O O O O O O O O O O O O O O Hf O O Hf Hf O Hf O O O O Hf Hf Hf O Hf Hf Hf Hf O O O O O O Hf O O O O Hf Hf O O Hf Ce Ce Sn O O O Sn O Sn O O O O Ce O O O O Ce Sn O O O O", "tags": "010000111110011101010010010000100010011011011011111011111011000100110000112111222221222122211122112221212111111212222112121212211211222112112121111111111111111111111111", "positions_angstrom": [[1.488, 1.186, 7.235], [3.537, 1.5, 9.953], [5.208, 3.607, 6.579], [2.001, 6.512, 8.8], [0.108, 1.765, 7.93], [2.524, 10.424, 7.009], [10.343, 3.542, 11.574], [6.598, 2.476, 11.058], [8.931, 6.146, 18.622], [3.655, 0.901, 12.578], [6.756, 3.712, 10.025], [10.142, 4.735, 8.23], [2.964, 9.984, 8.528], [9.192, 10.429, 10.808], [4.369, 9.673, 10.687], [5.491, 9.576, 13.043], [0.076, 7.246, 5.436], [5.3, 7.288, 11.984], [6.92, 10.474, 6.448], [7.519, 7.749, 13.423], [5.449, 0.636, 6.782], [6.545, 5.991, 6.721], [4.817, 5.752, 11.911], [3.738, 6.014, 6.444], [5.057, 3.62, 8.196], [8.435, 5.194, 12.138], [7.717, 6.801, 5.965], [5.443, 2.107, 6.102], [2.614, 6.814, 5.612], [1.752, 9.341, 6.078], [2.241, 7.008, 10.319], [5.653, 4.68, 9.259], [9.348, 0.839, 7.42], [1.266, 7.563, 7.804], [7.102, 8.903, 11.047], [9.539, 5.99, 7.409], [3.376, 6.123, 8.029], [2.911, 9.085, 13.091], [9.6, 4.876, 11.045], [9.103, 8.836, 6.55], [4.053, 9.834, 12.279], [0.416, 1.947, 9.517], [10.342, 3.314, 7.449], [6.939, 1.006, 10.433], [7.361, 4.296, 13.016], [9.23, 7.217, 6.365], [3.611, 2.086, 11.446], [6.436, 8.354, 12.418], [4.704, 5.324, 10.351], [9.175, 4.568, 9.522], [0.822, 2.369, 11.043], [4.172, 0.146, 9.407], [1.077, 7.313, 11.431], [1.207, 7.148, 13.069], [-0.121, 6.284, 11.083], [0.698, 8.843, 11.056], [10.433, 10.09, 11.765], [7.96, 9.428, 8.645], [2.286, 2.989, 11.457], [5.074, 2.685, 11.578], [6.523, 4.466, 6.153], [3.907, 4.44, 6.016], [3.986, 0.092, 6.262], [7.763, 10.078, 10.18], [1.427, 7.761, 6.187], [8.323, 10.082, 7.218], [7.782, 4.638, 14.529], [3.348, 5.542, 12.484], [5.176, 6.732, 6.254], [1.083, 5.178, 8.84], [6.45, 5.825, 8.372], [5.37, 0.556, 8.401], [7.372, 2.501, 20.549], [2.275, -0.172, 20.728], [7.47, 3.91, 22.58], [4.131, 2.577, 15.148], [7.472, 9.648, 19.672], [9.286, 5.408, 20.886], [7.471, 7.69, 23.958], [0.475, 6.444, 22.377], [3.97, 3.915, 22.589], [5.721, 5.026, 22.863], [3.969, 7.693, 23.964], [5.78, 2.647, 17.34], [5.721, -0.218, 22.871], [0.47, 3.914, 22.589], [9.22, 1.145, 24.351], [7.958, 7.265, 16.236], [2.219, 1.149, 24.358], [3.97, 2.445, 23.982], [5.721, 1.147, 24.349], [0.474, 5.963, 19.982], [7.49, 5.986, 20.225], [5.266, 2.545, 20.285], [2.221, 8.842, 24.395], [2.22, 3.594, 24.402], [5.727, 5.181, 20.764], [4.367, 5.697, 15.226], [9.217, 3.59, 24.4], [0.473, 9.168, 22.579], [3.963, 1.196, 22.396], [5.715, -0.188, 20.644], [2.219, 6.399, 24.342], [2.039, 0.004, 15.546], [7.469, 1.192, 22.394], [6.224, 5.298, 17.145], [3.547, 0.906, 18.195], [2.656, 2.552, 20.338], [9.256, 2.701, 20.979], [7.142, 1.314, 17.148], [6.857, 7.711, 19.475], [3.958, 6.444, 22.378], [0.457, 9.644, 19.909], [0.472, 7.692, 23.963], [5.722, 8.838, 24.39], [2.22, -0.212, 22.876], [7.47, 9.164, 22.572], [4.136, 7.032, 18.303], [7.557, 4.098, 19.288], [3.969, 9.169, 22.579], [8.061, 4.5, 17.339], [0.47, 2.445, 23.983], [3.956, 0.892, 20.184], [9.222, 6.395, 24.331], [0.578, 2.623, 20.346], [9.22, 5.025, 22.863], [2.22, 5.032, 22.867], [2.703, 7.964, 17.377], [4.32, 8.973, 16.533], [5.724, 3.591, 24.401], [9.169, 10.048, 20.798], [1.508, 9.459, 18.005], [5.719, 6.398, 24.329], [0.472, 1.197, 22.396], [7.47, 2.443, 23.979], [2.114, 5.092, 20.725], [0.998, 7.803, 20.019], [9.219, 8.835, 24.388], [2.362, 7.608, 15.432], [4.663, 4.09, 16.358], [9.222, -0.218, 22.872], [1.083, 2.496, 16.515], [7.469, 6.438, 22.375], [1.285, 9.047, 14.389], [3.953, 4.256, 19.864], [8.998, 6.543, 14.439], [1.71, 0.912, 17.406], [1.101, 6.499, 17.789], [6.377, 0.608, 15.409], [0.788, 0.968, 11.84], [1.084, 4.426, 16.924], [10.214, 9.65, 13.287], [9.719, 7.487, 17.348], [7.653, 1.172, 19.161], [0.448, 4.075, 18.904], [9.375, 9.026, 18.54], [5.909, 4.895, 12.723], [4.391, 0.541, 15.224], [8.511, 2.669, 16.836], [3.133, 4.3, 17.612], [0.478, 1.135, 19.061], [7.472, 2.786, 12.406], [5.937, 7.708, 17.244], [2.69, 6.026, 14.243], [6.776, 9.748, 17.772], [9.704, 5.3, 16.364], [1.355, 4.86, 14.988], [10.316, 8.1, 15.516]]}, "run_times": ["melt and quench of 2 cells with the learned potential PET-MAD, 64 runs (168 atoms): 2,200 to 5,643 s each on 4 vCPUs (AMD EPYC, Intel Xeon).", "r²SCAN relaxation, 127 runs (168 atoms): 482 to 7,716 s each on 16 vCPUs (AMD EPYC, Intel Xeon).", "HSE06 single point, 4 runs (168 atoms): 494 to 1,278 s each on 16 vCPUs (AMD EPYC, Intel Xeon)."]}